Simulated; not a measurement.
{"formula": "MgCu2Au6", "space_group": "C2/m", "property": "plasma frequency and Fermi velocity", "method": {"name": "r²SCAN", "program": "The DFT code and BoltzTraP2 26.3.1", "known_error": "In our tests on 28 metals, its plasma frequencies missed the measured ones by 13% in the median and were mostly too high, most of all in the magnets Fe and FeSn, at 1.7 and 2.6 times the measured."}, "notes": ["BoltzTraP2 interpolated the bands from 2896 irreducible k-points. The sums over the Fermi surface are at 300 K, without spin–orbit coupling. The plasma frequency is Drude's, unscreened. All electrons are taken to have one mean free path λ, which isn't calculated. Correlations that make electrons heavier are left out."], "values": {"plasma_frequency_eV": 7.0, "rms_fermi_velocity_1e5_m_per_s": 10.7, "resistivity_times_mean_free_path_1e-16_ohm_m2": 11.2, "lowest_plasma_frequency_eV": 6.13, "highest_plasma_frequency_eV": 7.4, "resistivity_times_mean_free_path_along_best_axis_1e-16_ohm_m2": 10.3, "resistivity_times_mean_free_path_along_worst_axis_1e-16_ohm_m2": 13.6}, "structure": {"cell": {"a": 8.779, "b": 4.084, "c": 8.421, "beta": 105.46}, "sites": [["Mg", "2a", 0, 0, 0], ["Cu", "4i", 0.3242, 0, 0.7694], ["Au", "4i", 0.0016, 0, 0.3185], ["Au", "4i", 0.3333, 0, 0.4435], ["Au", "4i", 0.337, 0, 0.1014]], "relaxed_in": "r²SCAN", "starting_structure": "a calculated one from the Alexandria database"}, "ground_state": {"method": "r²SCAN", "program": "dft", "energy_above_hull_meV_per_atom": 43, "magnetic_order": "none"}, "notes_on_the_results": {"notes": ["The plasma frequency is 7.40 eV at 3° from the normal to the bc plane, 7.39 along b and 6.13 at 3° from c, with a root mean square of 7.00. On their own k-mesh, these sums have 0.26 states per eV and atom at the Fermi level.", "The resistivity times λ is 10.3 × 10⁻¹⁶ Ω m² normal to the bc plane, 10.3 along b and 13.6 along c, with a harmonic mean of 11.2."]}, "run_times": {"this_property": ["r²SCAN single point with band energies, 10 runs (9 atoms, 300 k-points): from 13 s (bands at 164 k-points) to 31 s (bands at 966 k-points) on 16 vCPUs (AMD EPYC), summing to 3.4 min.", "BoltzTraP2, band interpolation and Boltzmann transport, 4 runs (9 atoms, 5 bands): from 12 s (1,139 irreducible k-points) to 59 s (2,896 irreducible k-points) on 4 vCPUs (AMD EPYC), summing to 1.7 min.", "Together these used 61 vCPU-minutes."]}}